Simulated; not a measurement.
{"formula": "GaCrF6", "space_group": "R-3", "property": "band gap", "method": {"name": "HSE06, without phonons or spin–orbit coupling", "program": "dft", "known_error": "In our tests on 44 magnetic insulators of 3d metals, HSE06 missed the measured gap, mostly an edge of absorption, by 0.7 eV on average, and was usually too wide."}, "notes": ["Excitations within a partly filled d shell can absorb light far below this gap.", "Coordinates of k are in the reciprocal axes of the conventional cell.", "The remaining notes are on the crystal's structure and ground state.", "r²SCAN+U can choose the wrong magnetic order, or give one to a crystal that really has none."], "structure": {"cell": {"a": 4.938, "c": 13.195}, "sites": [["Ga", "3a", 0, 0, 0], ["Cr", "3b", 0, 0, 0.5], ["F", "18f", 0.0023, 0.3776, 0.7494]], "relaxed_in": "r²SCAN+U (U = 1 eV on Cr)", "starting_structure": "a calculated one, made by putting other elements into a structure from the Materials Project or the Crystallography Open Database and relaxing it with the learned potential PET-OMat"}, "values": {"band_gap_eV": 5.31, "gap_type": "direct", "valence_top_at": "zone-boundary point k = (0, 0.5, 1)", "conduction_bottom_at": "zone-boundary point k = (0, 0.5, 1)", "least_direct_gap_eV": 5.31, "sizes_of_the_largest_moments_within_atomic_spheres_μB": {"Cr": 2.44}}, "ground_state": {"method": "r²SCAN+U", "program": "dft", "energy_above_hull_meV_per_atom": 1, "band_gap_eV": 3.6, "magnetic_order": "ferromagnetic"}, "notes_on_the_results": {"notes": ["Both edges belong to the majority spin."]}, "run_times": {"this_property": ["HSE06 single point (8 atoms, 4×4×4 k-mesh, spin-polarised): 21 s on 16 vCPUs (Intel Xeon)."]}}